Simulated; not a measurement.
{"formula": "V3SiC", "space_group": "Pnma", "property": "optical response and colour of a metal", "method": {"name": "r²SCAN", "program": "dft", "known_error": "In our tests on 21 metals, its reflectance near 633 nm missed the measured one by 4 percentage points in the median, but by 19 to 28 in copper, TiN and AuAl₂, and in an earlier test by 38 in VN."}, "notes": ["The spectrum is that of independent particles, without local fields or spin–orbit coupling. The free electrons' damping isn't calculated, but taken as 0.1 eV. The transitions between bands are smeared by 0.1 eV, and their lifetimes, which would smooth peaks and dips, are left out.", "A reflectance is a flat surface's at normal incidence, and the colour is that of its mirror reflection in daylight. They and ε are means over polarisations. The film is free-standing and has that mean ε, and the sunlight is AM1.5G. The sphere is far smaller than the wavelength, and a value for a range is a mean over photon energy.", "The lowest plasmon is taken as the first energy at which ε₁ rises through zero with an ε₂ under 2, or under 5 if that zero is sharp. The strongest peak of energy loss can lie far higher. Over 8 eV ε₁ often grazes zero, so the plasmon can be many eV wide, and another zero could have counted. Its energy hasn't been tested against measurement."], "values": {"unscreened_plasma_energy_of_free_electrons_eV": 2.7, "least_unscreened_plasma_energy_over_polarisations_eV": 2.4, "polarisation_of_plasmon_and_onset": "along a", "lowest_plasmon_eV": 21.44, "interband_onset_eV": null, "reflectance_percent": {"450 nm": 50, "550 nm": 54, "633 nm": 56, "650 nm": 56}, "permittivity_at_633_nm": {"ε1": 1.2, "ε2": 24}, "interband_ε2": {"0.5 eV": 83, "0.75 eV": 45, "1 eV": 37, "1.25 eV": 33, "1.5 eV": 30, "2 eV": 23, "3 eV": 13, "5 eV": 11}, "colour_CIELAB": {"L*": 78, "a*": 0, "b*": 4, "C*": 4}, "sunlight_absorbed_by_an_opaque_piece_percent": 43, "daylight_through_a_10_nm_film_percent": 21, "width_of_hyperbolic_range_eV": 0.0, "absorption_of_a_small_sphere_in_water_um2_per_um3": {"400 to 700 nm": 14, "700 to 1350 nm": 4.4}, "mean_interband_ε2_from_800_to_2500_nm": 41}, "structure": {"cell": {"a": 6.778, "b": 3.014, "c": 11.146}, "sites": [["V", "4c", 0.0246, 0.25, 0.1057], ["V", "4c", 0.161, 0.25, 0.5042], ["V", "4c", 0.2982, 0.25, 0.7906], ["Si", "4c", 0.4171, 0.25, 0.1742], ["C", "4c", 0.1567, 0.25, 0.945]], "relaxed_in": "r²SCAN", "starting_structure": "a guess, made by putting other elements into another crystal's structure, and relaxing or resizing it with learned potentials"}, "ground_state": {"method": "r²SCAN", "program": "dft", "energy_above_hull_meV_per_atom": 0, "magnetic_order": "none"}, "notes_on_the_results": {"notes": ["The DFT code found the electrons' ground state again for the spectrum, with its own PAW datasets, at the structure that an earlier build had relaxed. The spectrum's ε₁ includes, at each photon energy, the part from the empty bands above those that are summed, and from the atoms' cores where their datasets allow that.", "The free electrons' plasma energy is 2.70 eV (3.1 along a, 2.6 along b and 2.4 along c). The plasmon is given for light polarised along a, where the crystal conducts best. That polarisation's ε₁ first rises through zero at 0.94 eV, but with an ε₂ of 39 that is too damped to count as a plasmon. The lowest zero that is sharp, or has little loss, is the plasmon at 21.44 eV.", "For light polarised along a, the ε₂ of the transitions between bands is already over 1 at 0.3 eV, the lowest energy that is looked at, so no onset is given. A clear window, in which it stays under 1 just above the plasmon, is looked for only where the plasmon lies under 5 eV.", "At 633 nm, by axis, ε is 4.3 + 24i along a, −1.1 + 24i along b and 0.36 + 23i along c. Depending on the polarisation, it reflects 54% along a, 57% along b and 56% along c, a contrast of 4 points by the unrounded values.", "The absorption of a small sphere of it in water has no strong, clear peak between 0.5 and 5 eV, but rises to 41 μm² per μm³ by 5 eV. The sphere's plasmon needs ε₁ near −3.5 and a small ε₂.", "From 1.63 eV to 2.89 eV, ε₁ is negative for one polarisation and positive for another, and that is the widest of several such stretches. But to count as hyperbolic it has to be larger in size than ε₂ in both, and no such range is 0.05 eV wide. Within that stretch it comes nearest at 2.37 eV, where ε is 0.08 + 20i along a, −2.5 + 19i along b and 2.6 + 19i along c."]}, "run_times": {"this_property": ["r²SCAN single point with independent-particle optics (20 atoms, 264 k-points, 137 empty bands, k·p interpolation between 132 of the k-points): 46 s on 16 vCPUs (Intel Xeon)."]}}